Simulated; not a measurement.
{"formula": "ZrAgZn11", "space_group": "C2/m", "property": "plasma frequency and Fermi velocity", "method": {"name": "r²SCAN", "program": "The DFT code and BoltzTraP2 26.3.1", "known_error": "In our tests on 28 metals, its plasma frequencies missed the measured ones by 13% in the median and were mostly too high, most of all in the magnets Fe and FeSn, at 1.7 and 2.6 times the measured."}, "notes": ["BoltzTraP2 interpolated the bands from 2390 irreducible k-points. The sums over the Fermi surface are at 300 K, without spin–orbit coupling. The plasma frequency is Drude's, unscreened. All electrons are taken to have one mean free path λ, which isn't calculated. Correlations that make electrons heavier are left out."], "values": {"plasma_frequency_eV": 4.97, "rms_fermi_velocity_1e5_m_per_s": 8.44, "resistivity_times_mean_free_path_1e-16_ohm_m2": 18.0, "lowest_plasma_frequency_eV": 4.16, "highest_plasma_frequency_eV": 6.08, "resistivity_times_mean_free_path_along_best_axis_1e-16_ohm_m2": 12.0, "resistivity_times_mean_free_path_along_worst_axis_1e-16_ohm_m2": 25.7}, "structure": {"cell": {"a": 5.166, "b": 12.184, "c": 6.681, "beta": 112.57}, "sites": [["Zr", "2a", 0, 0, 0], ["Ag", "2c", 0, 0, 0.5], ["Zn", "2d", 0, 0.5, 0.5], ["Zn", "4e", 0.25, 0.25, 0], ["Zn", "8j", 0.0976, 0.3932, 0.2092], ["Zn", "8j", 0.1799, 0.1776, 0.3485]], "relaxed_in": "r²SCAN", "starting_structure": "a calculated one from the Alexandria database"}, "ground_state": {"method": "r²SCAN", "program": "dft", "energy_above_hull_meV_per_atom": 21, "magnetic_order": "none"}, "notes_on_the_results": {"notes": ["The plasma frequency is 6.08 eV at 3° from a, 4.45 at 3° from the normal to the ab plane and 4.16 along b, with a root mean square of 4.97. On their own k-mesh, these sums have 0.20 states per eV and atom at the Fermi level.", "The resistivity times λ is 12.0 × 10⁻¹⁶ Ω m² at 2° from a, 22.5 at 2° from the normal to the ab plane and 25.7 along b, with a harmonic mean of 18.0."]}, "run_times": {"this_property": ["r²SCAN single point with band energies, 8 runs (13 atoms, 240 k-points): from 17 s (bands at 124 k-points) to 40 s (bands at 1,195 k-points) on 16 vCPUs (AMD EPYC), summing to 3.9 min.", "BoltzTraP2, band interpolation and Boltzmann transport, 4 runs (13 atoms, 5 bands): from 6 s (124 irreducible k-points) to 27 s (2,390 irreducible k-points) on 4 vCPUs (AMD EPYC), summing to 49 s.", "Together these used 65 vCPU-minutes."]}}